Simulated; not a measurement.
{"film": "Mo", "face": "Mo(110)", "precursor": "MoHCp(CO)3", "co_reactants": ["HCHO"], "abbreviations": {"CpH": "cyclopentadiene, C5H6", "Cp": "cyclopentadienyl, C5H5"}, "about": "A calculated cycle of thermal atomic layer deposition (ALD), in growth on one face of the film itself, so it says nothing of nucleation on another material. Its values are calculated, and use a measurement only where they say so. The precursor and the process may never have been tried, and volatility wasn't calculated. * marks an adsorbed species, (g) a gas and (s) a solid. Formulas show which atoms are joined, and no multiple bonds.", "caveat": "In rev-vdW-DF2's tests of this slab with Cl, CO and an adatom, a finer k-mesh than the energies' moved an energy of adsorption by up to 0.03 eV (1.5%), a wider cell (where the site was the same) by 0.02 eV (0.8%), and more held layers by 0.02 eV (0.9%), where the percentages are of those energies' mean size. ", "series": ["Thermal ALD on Mo(110) with HCHO, in which the metal's precursor changes", "Thermal ALD on Mo(110) from MoHCp(CO)3, in which the co-reactant changes", "Thermal ALD from MoHCp(CO)3 and HCHO, in which the film or its face changes"], "conditions": "MoHCp(CO)3 at 10 Pa for 2 s, then HCHO at 100 Pa for 10 s, each followed by 5 s in vacuum.", "method": {"slab": "The slab was cut from the crystal at rev-vdW-DF2's lattice (a = 3.149 Å), and is 6.7 Å thick, with its lowest 50% of atoms held.", "dft": "Plane-wave PAW DFT in our DFT code. Each adsorbed fragment and each step was calculated alone on a slab about 11 to 14 Å wide. Learned potentials proposed poses and paths, and rev-vdW-DF2 gave the structures and the adsorbates' harmonic vibrations. r²SCAN+rVV10, optB88-vdW and RPBE are single points on those. optB88-vdW is close kin to rev-vdW-DF2, so their agreement shows little. RPBE has no dispersion, and can leave a molecule unbound on those structures, which acts as a false barrier to its landing, so its kinetics means little for bulky precursors.", "network": "The steps were listed by rule: the loss of each ligand, the scissions of small fragments, chosen transfers of H and of ligands, and the ways to volatile products. A step outside that list may be faster. A metal complex or silane that any of our cycles doses is taken only in the pose in which it lands, even where a step makes it on the face. Some have a form that is lower by 0.2 to about 2 eV, so such a step can be far too slow. A larger ligand breaks down only by the one or two routes that a rough search with the learned potential PET-MAD found easiest, and takes H in one order. That choice matters: for one Ru precursor, adding other cycles' carbon fragments cut the growth 7 to 600 times, and the precursor's own deposition thousands of times.", "rates": "Harmonic transition-state theory, on the adsorbates' own modes less a saddle's lowest, with those under 50 cm⁻¹ raised to that, and ideal gases with their full entropy. There's no tunnelling, and equivalent paths count once. Diffusion and a molecule's landing in its adsorbed state are assumed to have no barrier. An atom joins or leaves a solid, with no barrier, as a bare adatom. On a flat face a lone one usually lies well above the solid, so the last ligand may leave more easily at a real step or island. A metal atom can also do so with one of the face's O, as at a kink, and in a further run with one halogen. Either can give etching, which may or may not be real. Where DFT's layers of a compound film's own elements, or of Al or Zn, gather into islands, atoms also pass straight between those and the solids, which can speed etching as well as growth, though a step's values are a lone adatom's. Other atoms first have to leave theirs.", "simulation": "Our own mean-field rate equations, with 15 sites a nm² and nothing fitted to measurements, ran from the clean face for up to 100 cycles. Residues can go on building up for thousands, so even a growth that isn't marked as still changing may later fall, or stop. By-products never return, one with a metal, Si or B but no C or H leaves no faster than its vapour pressure in that functional allows (where it isn't also a reactant, and the calculated solids and 100 Pa of O2 can make it up; RPBE's is often many powers of ten above the others', and can give false etching), and the face keeps its structure. In a cycle, residues stay on top and block the face, and a solid that their chemical potentials favour is only noted. The precursor was also run by itself, on the steps that all its cycles on this face share, and once more with its metal's carbides, nitrides, oxides and phosphides free to grow and one atomic layer of the film within reach. Any carbon of its own can also become graphite, with no barrier, in a third such run, and in no other. In those three its own O, and its N except on a nitride, are crowded as its other fragments are. No other solid has a surface of its own, so the model can miss the growth of an oxide that ends a real window. The cycles ended sooner only where they repeated exactly, or were very slow to integrate. Any others are marked as still changing if their deposit varied by over 5% plus 0.005 atoms a nm² in the last 30, unless they swing. A swing's mean can depend on the time steps. Bare foreign adatoms that are under 1e-20 a site name no solid, unless the face also holds islands of them, or bare carbon chains.", "crowding": "A fragment's binding weakens as in DFT's layers of it, or of one with the same two or more atoms other than H, and steeply beyond the densest, which a small cell can make too sharp for a large ligand. Any other, and NH3, is raised by the layer's spreading pressure times its van der Waals footprint, and if it's volatile by at most its binding. Any attraction in DFT's layers is left out, unless single atoms gather into islands. A gas with a calculated vapour pressure counts as volatile above 1e-4 Pa, a sharp switch that can itself start or stop the growth. Only this cycle's own layers lend their curves, so another cycle on this face may crowd the same fragment differently. A molecule that may lie on top of the layer takes almost no room, so one that evaporates slowly can pile up past a layer. A metal complex's saddle is raised as its reactants are, and any other by the mean of its two sides. There are no hydrogen bonds between unlike species, so NH3 and H2O are hindered too much. In 5678 of our rev-vdW-DF2 calculations of a fragment or a saddle in a layer of another, made after this rule was chosen, the mean rise was 0.52 eV, and 0.80 eV by this rule, whose mean error was 0.50 eV (77% of the rises' mean size). 40% of those layers were of O, CO, Cl or F, and 75% on pure metals. A full layer can jam, since a step's products need their whole size in it, which can give a false lack of growth. Growth can be very sensitive to those sizes: making one residue 7% smaller cut one cycle's a hundredfold, and giving fragments that differ only in H their own sizes, in place of one, moved some onsets by over 200 K, in several functionals alike. The model also assumes that H crowds only H, that bare metal atoms crowd only each other, that a co-reactant's own O, N, halogen, Si, B, Al or Zn species crowd only each other (but for O beside a halide or oxide precursor), and that all the rest crowd each other. In DFT's layers those groups do crowd each other. The assumption stands in for a real layer's defects and for reactions on top of it, so the groups' amounts can add up to more than a real face holds. One further run has a single group. Where a layer was calculated in two cells, and its lone fragment binds more strongly in the wider one than in the narrower, that gain is left out, as is any smaller repulsion."}, "checks_against_measurements": ["This model missed our pass mark against published processes (70% of each outcome right, and temperatures within 50 K, better than guessing their median and 75% in order). So did an earlier version, whose cases guided its changes. It ran at its own doses, on flat faces, and is fitted to no case, but wasn't built blind to any. Growth counted, self-limited or not, at any temperature that the paper tried, unless one foreign solid stayed favoured. The figures are rev-vdW-DF2's. Its new cases are too few for a pass. Of 6 processes that grew the metal, it grew it in 3, but all of those are just old cases with one more dose. In 6 that grew an oxide or a nitride, it grew no metal, but nothing else either. For 7 precursors, its temperatures of decomposition were a mean 219 K from the published ones (42% of the absolute temperature; +162 K with its sign), or 120 K (23%; +40 K) if their carbon can become graphite, against 85 K for guessing their median. Many of the published ones are only upper bounds, and one is disputed. On the old cases, which are no test of the changes, it grew the metal in 19 of the 24 that did (RPBE in 4, and rev-vdW-DF2 in 2 if every adsorbate crowds every other), and wrongly in 3 of the 11 that didn't. It was off by 78 K (16%; +58 K) in 18 lowest reported temperatures of growth, against 47 K for guessing, and by 267 K (50%; +255 K) in 8 of decomposition, or 126 K (24%; +37 K) with graphite, against 86 K. Temperatures outside 50 to 650 °C count as those ends, and without graphite 9 of the 15 precursors didn't decompose below 650 °C. Most of the processes that grew the metal burn the ligands of Ru, Rh or Ir, and none confirms the model's growth from a chloride, or of a silicide or an aluminide.", "Against the tabulated enthalpies of 26 whole reactions of 12 precursors (halides, carbonyls and RuO₄), for each molecule of precursor, the mean absolute error was 1.57 eV (47% of the mean size) in rev-vdW-DF2, 1.59 (47%) in r²SCAN+rVV10, 1.94 (57%) in optB88-vdW and 1.76 (52%) in RPBE. Every one was too far uphill in every method, so the methods' spread doesn't show this error. VASP repeated three of them in all but RPBE, and was a further 0.05 to 0.36 eV uphill (2% to 13% of the error). In rev-vdW-DF2, 93 differences between them of over 0.3 eV (5.1 on average) were 15% off, and 95% had the right sign. So rev-vdW-DF2 missed our pass mark (0.5 eV and 15%). For 3 that burn two precursors' ligands, the mean absolute error was 5.53 eV (8.9% of the mean size) in rev-vdW-DF2, 4.46 (7.1%) in r²SCAN+rVV10, 5.67 (9.1%) in optB88-vdW and 4.88 (7.8%) in RPBE. So rev-vdW-DF2 missed our pass mark (the same).", "Against 15 barriers of small molecules on Ru, Rh, Ir and NiAl, derived from measurements (three are those of functionals that match molecular beams, one of them RPBE), the mean absolute error was 0.41 eV (46% of the mean size) in rev-vdW-DF2, 0.50 (55%) in r²SCAN+rVV10, 0.35 (39%) in optB88-vdW and 0.16 (18%) in RPBE. On average rev-vdW-DF2 put the 7 from the gas 0.56 eV (77%) too low, the 5 splittings on the surface 0.29 eV (31%) too low and the 3 recombinations 0.28 eV (22%) too high. In rev-vdW-DF2, 29 differences between them of over 0.2 eV (0.87 on average) were 58% off, and 86% had the right sign. So rev-vdW-DF2 missed our pass mark (0.2 eV and 25%, with differences under 50% off and 85% right in sign). RPBE met it. Trends between faces are barely tested. No measured case had a halogen, a precursor or a large ligand, or was on Mo or a silicide.", "Against 9 binding energies of H, O and small molecules on Ru, Rh and Ir, derived from measurements, the mean absolute error was 0.33 eV (29% of the mean size) in rev-vdW-DF2, 0.49 (43%) in r²SCAN+rVV10, 0.33 (29%) in optB88-vdW and 0.29 (25%) in RPBE. In rev-vdW-DF2, all of them were too strong. RPBE's error is mostly that of NH₃ and two alkanes, which it binds too weakly or not at all. In rev-vdW-DF2, 7 differences between them of over 0.2 eV (0.61 on average) were 25% off, and 100% had the right sign. So rev-vdW-DF2 missed our pass mark (0.2 eV and 25%, with differences under 50% off and 85% right in sign). Trends between faces are barely tested. No measured case had a halogen, a precursor or a large ligand, or was on Mo or a compound."], "this_network": {"fragments": 77, "steps": {"with a saddle": 112, "with no saddle on their lowest proposed path": 1, "with an estimated top": 6, "dropped, since a fragment of theirs falls apart by itself": 1}, "layers": 12}, "how_steps_are_given": "Each functional's list is the reaction energy and the barrier (electronic, in eV), and log10 of the rate constant per second at 200, 300 and 400 °C. All are for the bare face, and count from reactants that lie apart, so crowding changes them. A rate is the constant times each reactant's coverage, and a landing's is for one site at its dose's pressure. The bonds and the prefactor are rev-vdW-DF2's, and the prefactor goes with the electronic barrier at 300 °C. The lists of fastest steps rank only scissions, chosen transfers and desorption, and not additions or most other reverse steps, which may be faster.", "cycle": {"simulation": "rev-vdW-DF2's at 525 °C", "outcome": "self-limited growth, with solid C favoured", "its last cycle's balance for each Mo atom, to two figures, without traces but with side reactions, which an endless supply of gas can make huge": "MoHCp(CO)3(g) + 3.1e+06 HCHO(g) → Mo(s) + 0.07 CpH(g) + 7.8 CO2(g) + 6.2 C2H2(g) + 3.1e+06 CO(g) + 3.1e+06 H2(g)", "doubt": "For its gases to leave at 525 °C, the model's crowding has to weaken their binding: C2H2's by at least 1.2 eV. On a real face they may stay, or react in another way.", "route": "One closed route along that cycle's net flows, for one unit of Mo. Others run beside it, so its net reaction needn't be the balance.", "net": {"reaction": "MoHCp(CO)3(g) + 5/2 HCHO(g) → Mo(s) + 5/2 C2H2(g) + 11/2 CO(g) + 3 H2(g)", "electronic energy, and free energy at 200, 300 and 400 °C with each gas at 1 bar, in eV": {"rev-vdW-DF2": [9.17, 3.21, 2.14, 1.06], "r²SCAN+rVV10": [9.73, 3.77, 2.7, 1.62], "optB88-vdW": [8.84, 2.87, 1.8, 0.73], "RPBE": [8.18, 2.22, 1.15, 0.07]}, "agreement": "The functionals agree on the sign at 300 °C, where they differ by up to 1.55 eV, or 80% of its mean size.", "by_other_methods": {"about": "Enthalpy at 298 K, partly from measurement. The gases and the solid's free atoms are in each method, in Gaussians, with rev-vdW-DF2's vibrations. The atoms condense by their elements' measured enthalpies of sublimation (CRC Handbook, 2000), and a compound forms from its elements in rev-vdW-DF2. It has no spin–orbit coupling, whose lowering of a heavy atom would put deposition further downhill. No rate or simulation uses it. Against the tabulated enthalpies of 12 reductions of gaseous halides and oxides by H₂, the mean absolute error was 0.46 eV (20% of the mean size) in ωB97M-V, 0.55 (23%) in ωB97M(2) and 0.35 (15%) in CCSD(T). So ωB97M-V missed our pass mark (0.5 eV and 15%). On the 26 reactions by which the slabs' methods were checked, the mean absolute error was 0.72 eV (21% of the mean size) in ωB97M-V, 0.85 (25%) in ωB97M(2) and 0.32 (9.4%) in CCSD(T). On the 3 that burn ligands, the mean absolute error was 1.68 eV (2.7% of the mean size) in ωB97M-V, 1.68 (2.7%) in ωB97M(2) and 0.32 (2.1%) in CCSD(T) (on the 1 that gave a value). No scored case had Rh or Ir.", "enthalpy_at_25_°C_eV": {"CCSD(T)": 5.85, "ωB97M-V": 5.83, "ωB97M(2)": 6.42}}}, "doses": [{"dose": "MoHCp(CO)3", "sum": "MoHCp(CO)3(g) → Mo(s) + 3 CO(g) + 3 H2(g) + 2 C2* + C*", "steps": [{"step": "MoHCp(CO)3(g) → MoHCp(CO)3*", "rev-vdW-DF2": [-5.47, 0.0, 3.7, 3.7, 3.6], "r²SCAN+rVV10": [-5.98, 0.0, 3.7, 3.7, 3.6], "optB88-vdW": [-5.23, 0.0, 3.7, 3.7, 3.6], "RPBE": [-2.89, 0.0, 3.7, 3.7, 3.6]}, {"step": "MoHCp(CO)3* → MoCp(CO)3* + H*, with no saddle by assumption", "note": "Many starts of MoHCp(CO)3* fell apart as they relaxed on the learned potential PET-MAD, so the simulation lets it split and rejoin with no saddle, beside any path that has one. DFT didn't test that.", "reaction_energy_eV": {"rev-vdW-DF2": -1.09, "r²SCAN+rVV10": -1.2, "optB88-vdW": -1.07, "RPBE": -1.14}}, {"step": "MoCp(CO)3* → MoCp(CO)2* + CO*", "rev-vdW-DF2": [0.14, 0.48, 8.3, 9.2, 9.8], "r²SCAN+rVV10": [0.05, 0.49, 8.3, 9.2, 9.8], "optB88-vdW": [0.1, 0.46, 8.5, 9.4, 10.0], "RPBE": [0.01, 0.44, 8.8, 9.6, 10.2], "bonds_at_the_saddle": "Mo–C 2.69 Å", "log10_prefactor": 13.4}, {"step": "CO* → CO(g)", "times": "3", "rev-vdW-DF2": [1.97, 1.97, -4.7, -1.1, 1.4], "r²SCAN+rVV10": [2.17, 2.17, -6.7, -2.8, -0.1], "optB88-vdW": [1.91, 1.91, -4.0, -0.5, 1.8], "RPBE": [1.45, 1.45, 0.9, 3.5, 5.3], "log10_prefactor": 16.2}, {"step": "MoCp(CO)2* + H* → MoHCp(CO)2*", "rev-vdW-DF2": [0.35, 0.41, 8.5, 9.3, 9.9], "r²SCAN+rVV10": [0.42, 0.51, 7.5, 8.4, 9.1], "optB88-vdW": [0.37, 0.43, 8.3, 9.2, 9.7], "RPBE": [0.36, 0.36, 8.5, 9.3, 9.9], "bonds_at_the_saddle": "Mo–H 2.29 Å", "log10_prefactor": 12.9}, {"step": "MoHCp(CO)2* → MoHCp(CO)* + CO*", "rev-vdW-DF2": [0.32, 0.45, 8.3, 9.2, 9.7], "r²SCAN+rVV10": [0.26, 0.45, 8.3, 9.2, 9.8], "optB88-vdW": [0.24, 0.41, 8.7, 9.5, 10.0], "RPBE": [0.06, 0.41, 8.8, 9.5, 10.1], "bonds_at_the_saddle": "Mo–C 2.60 Å", "log10_prefactor": 13.1}, {"step": "MoHCp(CO)* → MoH(Cp)* + CO*", "note": "Its top isn't a converged saddle, but is held where a learned potential's was. In DFT further bonds parted beyond its top.", "rev-vdW-DF2": [0.61, 0.95, 3.4, 5.2, 6.4], "r²SCAN+rVV10": [0.66, 0.96, 3.2, 5.0, 6.3], "optB88-vdW": [0.7, 0.91, 3.9, 5.6, 6.7], "RPBE": [1.02, 1.02, 3.6, 5.4, 6.6], "log10_prefactor": 13.5}, {"step": "MoH(Cp)* → Mo(Cp)* + H*", "rev-vdW-DF2": [0.06, 0.33, 9.8, 10.4, 10.8], "r²SCAN+rVV10": [0.04, 0.34, 9.7, 10.3, 10.7], "optB88-vdW": [0.07, 0.36, 9.4, 10.1, 10.5], "RPBE": [0.06, 0.35, 9.6, 10.2, 10.6], "bonds_at_the_saddle": "Mo–H 2.90 Å", "log10_prefactor": 13.3}, {"step": "Mo(Cp)* → Mo* + (Cp)*", "rev-vdW-DF2": [-0.03, 0.15, 11.0, 11.3, 11.5], "r²SCAN+rVV10": [-0.05, 0.18, 10.7, 11.1, 11.3], "optB88-vdW": [-0.07, 0.11, 11.4, 11.7, 11.9], "RPBE": [-0.12, 0.11, 11.4, 11.6, 11.8], "bonds_at_the_saddle": "Mo–C 3.27 Å", "log10_prefactor": 12.6}, {"step": "(Cp)* → CHCHCHCHCH*", "rev-vdW-DF2": [-0.53, 0.63, 6.7, 7.8, 8.6], "r²SCAN+rVV10": [-0.61, 0.65, 6.6, 7.7, 8.5], "optB88-vdW": [-0.52, 0.66, 6.4, 7.6, 8.4], "RPBE": [-0.46, 0.69, 6.2, 7.4, 8.2], "bonds_at_the_saddle": "C–C 2.00 Å", "log10_prefactor": 13.4}, {"step": "CHCHCHCHCH* → CHCHCCHCH* + H*", "rev-vdW-DF2": [-0.44, 0.43, 10.5, 11.0, 11.4], "r²SCAN+rVV10": [-0.53, 0.4, 10.7, 11.2, 11.6], "optB88-vdW": [-0.42, 0.48, 9.9, 10.5, 11.0], "RPBE": [-0.38, 0.49, 9.8, 10.5, 10.9], "bonds_at_the_saddle": "C–H 1.54 Å", "log10_prefactor": 14.8}, {"step": "CHCHCCHCH* → CHCHC* + C2H2*", "rev-vdW-DF2": [-0.74, 0.59, 7.0, 8.1, 8.9], "r²SCAN+rVV10": [-0.89, 0.61, 6.8, 7.9, 8.7], "optB88-vdW": [-0.68, 0.65, 6.4, 7.6, 8.4], "RPBE": [-0.75, 0.61, 6.9, 8.0, 8.8], "bonds_at_the_saddle": "C–C 1.98 Å", "log10_prefactor": 13.3}, {"step": "CHCHC* → CHC* + CH*", "rev-vdW-DF2": [-0.91, 0.38, 9.2, 9.9, 10.3], "r²SCAN+rVV10": [-1.03, 0.37, 9.4, 10.0, 10.4], "optB88-vdW": [-0.91, 0.4, 9.0, 9.7, 10.2], "RPBE": [-0.94, 0.39, 9.2, 9.8, 10.3], "bonds_at_the_saddle": "C–C 1.86 Å", "log10_prefactor": 13.2}, {"step": "C2H2* → CHC* + H*", "rev-vdW-DF2": [-0.03, 1.07, 3.5, 5.3, 6.5], "r²SCAN+rVV10": [-0.08, 1.12, 3.0, 4.8, 6.1], "optB88-vdW": [-0.01, 1.1, 3.2, 5.0, 6.3], "RPBE": [0.01, 1.12, 3.0, 4.9, 6.2], "bonds_at_the_saddle": "C–H 1.69 Å", "log10_prefactor": 14.7}, {"step": "CHC* → C2* + H*", "times": "2", "rev-vdW-DF2": [-0.15, 1.0, 3.8, 5.5, 6.6], "r²SCAN+rVV10": [-0.21, 1.02, 3.6, 5.3, 6.5], "optB88-vdW": [-0.14, 1.05, 3.3, 5.1, 6.3], "RPBE": [-0.1, 1.05, 3.3, 5.0, 6.3], "bonds_at_the_saddle": "C–H 1.39 Å", "log10_prefactor": 14.3}, {"step": "CH* → C* + H*", "rev-vdW-DF2": [-0.01, 1.11, 2.3, 4.2, 5.5], "r²SCAN+rVV10": [-0.03, 1.18, 1.5, 3.5, 4.9], "optB88-vdW": [0.04, 1.17, 1.6, 3.6, 5.0], "RPBE": [0.16, 1.24, 0.9, 3.0, 4.5], "bonds_at_the_saddle": "C–H 1.53 Å", "log10_prefactor": 13.9}, {"step": "2 H* → H2*, with no saddle by assumption", "times": "3", "note": "Many starts of H2* fell apart as they relaxed on the learned potential PET-MAD, so the simulation lets it split and rejoin with no saddle, beside any path that has one. DFT didn't test that.", "reaction_energy_eV": {"rev-vdW-DF2": 1.01, "r²SCAN+rVV10": 1.13, "optB88-vdW": 0.99, "RPBE": 0.95}}, {"step": "H2* → H2(g)", "times": "3", "rev-vdW-DF2": [0.4, 0.4, 10.5, 11.1, 11.6], "r²SCAN+rVV10": [0.49, 0.49, 9.5, 10.3, 10.9], "optB88-vdW": [0.35, 0.35, 11.0, 11.6, 11.9], "RPBE": [0.21, 0.21, 12.6, 12.8, 13.0], "log10_prefactor": 14.7}, {"step": "Mo* → Mo(s)", "reaction_energy_eV": {"rev-vdW-DF2": -1.12, "r²SCAN+rVV10": -1.18, "optB88-vdW": -1.03, "RPBE": -0.99}}]}, {"dose": "HCHO", "sum": "5/2 HCHO(g) + 2 C2* + C* → 5/2 C2H2(g) + 5/2 CO(g)", "steps": [{"step": "HCHO(g) → HCHO*", "times": "5/2", "rev-vdW-DF2": [-2.39, 0.0, 5.2, 5.1, 5.1], "r²SCAN+rVV10": [-2.68, 0.0, 5.2, 5.1, 5.1], "optB88-vdW": [-2.33, 0.0, 5.2, 5.1, 5.1], "RPBE": [-1.57, 0.0, 5.2, 5.1, 5.1]}, {"step": "HCHO* → CH2* + O*", "times": "5/2", "rev-vdW-DF2": [-1.52, 0.41, 9.3, 10.0, 10.5], "r²SCAN+rVV10": [-1.65, 0.47, 8.7, 9.5, 10.1], "optB88-vdW": [-1.54, 0.39, 9.5, 10.1, 10.6], "RPBE": [-1.5, 0.42, 9.1, 9.9, 10.4], "bonds_at_the_saddle": "C–O 1.90 Å", "log10_prefactor": 13.6}, {"step": "C2* + O* → CCO*", "times": "2", "rev-vdW-DF2": [2.17, 2.7, -15.2, -10.2, -6.7], "r²SCAN+rVV10": [2.36, 2.87, -17.0, -11.7, -8.0], "optB88-vdW": [2.22, 2.74, -15.7, -10.6, -7.0], "RPBE": [1.98, 2.7, -15.2, -10.2, -6.7], "bonds_at_the_saddle": "C–O 1.58 Å", "log10_prefactor": 13.5}, {"step": "CCO* → CO* + C*", "times": "2", "rev-vdW-DF2": [-0.3, 0.84, 4.9, 6.4, 7.5], "r²SCAN+rVV10": [-0.37, 0.89, 4.4, 6.1, 7.2], "optB88-vdW": [-0.3, 0.79, 5.4, 6.9, 7.9], "RPBE": [-0.23, 0.64, 7.0, 8.2, 9.1], "bonds_at_the_saddle": "C–C 1.78 Å", "log10_prefactor": 13.9}, {"step": "CH2* → CH* + H*", "times": "5/2", "rev-vdW-DF2": [-0.77, 0.17, 11.3, 11.5, 11.6], "r²SCAN+rVV10": [-0.85, 0.16, 11.4, 11.5, 11.7], "optB88-vdW": [-0.77, 0.2, 11.0, 11.2, 11.4], "RPBE": [-0.75, 0.18, 11.2, 11.4, 11.5], "bonds_at_the_saddle": "C–H 1.51 Å", "log10_prefactor": 13.0}, {"step": "CH* + C* → CHC*", "times": "5/2", "rev-vdW-DF2": [0.0, 1.32, -1.2, 1.3, 3.0], "r²SCAN+rVV10": [0.08, 1.4, -2.0, 0.6, 2.4], "optB88-vdW": [-0.02, 1.29, -0.8, 1.6, 3.3], "RPBE": [-0.1, 1.2, 0.1, 2.4, 3.9], "bonds_at_the_saddle": "C–C 2.05 Å", "log10_prefactor": 12.9}, {"step": "CHC* + H* → C2H2*", "times": "5/2", "rev-vdW-DF2": [0.03, 1.1, 2.0, 4.1, 5.5], "r²SCAN+rVV10": [0.08, 1.2, 1.0, 3.2, 4.8], "optB88-vdW": [0.01, 1.11, 1.9, 4.0, 5.4], "RPBE": [-0.01, 1.1, 2.0, 4.1, 5.5], "bonds_at_the_saddle": "C–H 1.69 Å", "log10_prefactor": 13.8}, {"step": "C2H2* → C2H2(g)", "times": "5/2", "rev-vdW-DF2": [4.13, 4.13, -26.5, -18.9, -13.6], "r²SCAN+rVV10": [4.46, 4.46, -30.1, -21.9, -16.1], "optB88-vdW": [3.98, 3.98, -24.9, -17.6, -12.5], "RPBE": [3.41, 3.41, -18.9, -12.6, -8.2], "log10_prefactor": 17.4}, {"step": "C* + O* → CO*", "times": "1/2", "rev-vdW-DF2": [1.73, 2.56, -13.8, -9.0, -5.7], "r²SCAN+rVV10": [1.88, 2.79, -16.1, -11.0, -7.4], "optB88-vdW": [1.71, 2.54, -13.5, -8.8, -5.5], "RPBE": [1.4, 2.42, -12.3, -7.8, -4.7], "bonds_at_the_saddle": "C–O 1.88 Å", "log10_prefactor": 13.5}, {"step": "CO* → CO(g)", "times": "5/2", "values": "as above"}]}]}, "competing_reactions": {"fastest_steps_of_each_reactant_and_ligand": {"MoHCp(CO)3*": [{"step": "MoHCp(CO)3* → MoCp(CO)3* + H*", "rev-vdW-DF2": [-1.09, 0.01, 13.0, 13.1, 13.1], "r²SCAN+rVV10": [-1.2, 0.01, 13.0, 13.1, 13.1], "optB88-vdW": [-1.07, 0.01, 13.0, 13.1, 13.1], "RPBE": [-1.14, 0.01, 13.0, 13.1, 13.1], "bonds_at_the_saddle": "Mo–H 2.08 Å", "log10_prefactor": 13.1}, {"step": "MoHCp(CO)3* → MoHCp(CO)2* + CO*", "rev-vdW-DF2": [-0.61, 0.03, 12.3, 12.3, 12.4], "r²SCAN+rVV10": [-0.73, 0.01, 12.5, 12.5, 12.5], "optB88-vdW": [-0.61, 0.02, 12.4, 12.5, 12.5], "RPBE": [-0.77, 0.01, 12.5, 12.5, 12.5], "bonds_at_the_saddle": "Mo–C 2.45 Å", "log10_prefactor": 12.6}, {"step": "MoHCp(CO)3* → MoH(cyclo[CCHCHCHCH])(CO)3* + H*", "rev-vdW-DF2": [-0.04, 1.72, -2.4, 0.5, 2.5], "r²SCAN+rVV10": [-0.1, 1.82, -3.5, -0.4, 1.8], "optB88-vdW": [0.06, 1.82, -3.4, -0.3, 1.8], "RPBE": [0.2, 2.03, -5.7, -2.2, 0.2], "bonds_at_the_saddle": "C–H 1.54 Å", "log10_prefactor": 15.6}, {"step": "MoHCp(CO)3* → MoHCp(CO)3(g)", "rev-vdW-DF2": [5.47, 5.47, -38.0, -27.7, -20.6], "r²SCAN+rVV10": [5.98, 5.98, -43.4, -32.2, -24.4], "optB88-vdW": [5.23, 5.23, -35.4, -25.6, -18.8], "RPBE": [2.89, 2.89, -10.5, -5.0, -1.2], "log10_prefactor": 20.4}], "HCHO*": [{"step": "HCHO* → HCO* + H*", "rev-vdW-DF2": [-0.46, 0.41, 9.9, 10.5, 10.9], "r²SCAN+rVV10": [-0.49, 0.43, 9.7, 10.3, 10.8], "optB88-vdW": [-0.44, 0.43, 9.6, 10.3, 10.7], "RPBE": [-0.42, 0.42, 9.8, 10.4, 10.8], "bonds_at_the_saddle": "C–H 1.62 Å", "log10_prefactor": 14.1}, {"step": "HCHO* → CH2* + O*", "values": "as above"}, {"step": "HCHO* → HCHO(g)", "rev-vdW-DF2": [2.39, 2.39, -7.8, -3.4, -0.4], "r²SCAN+rVV10": [2.68, 2.68, -10.8, -5.9, -2.5], "optB88-vdW": [2.33, 2.33, -7.1, -2.9, 0.0], "RPBE": [1.57, 1.57, 1.0, 3.8, 5.8], "log10_prefactor": 17.6}], "(Cp)*": [{"step": "(Cp)* → CHCHCHCHCH*", "values": "as above"}, {"step": "(Cp)* → cyclo[CCHCHCHCH]* + H*", "rev-vdW-DF2": [-0.31, 0.75, 6.2, 7.3, 8.2], "r²SCAN+rVV10": [-0.41, 0.75, 6.2, 7.4, 8.2], "optB88-vdW": [-0.29, 0.8, 5.7, 6.9, 7.8], "RPBE": [-0.27, 0.78, 5.9, 7.1, 8.0], "bonds_at_the_saddle": "C–H 1.51 Å", "log10_prefactor": 14.0}], "CO*": [{"step": "CO* → C* + O*", "rev-vdW-DF2": [-1.73, 0.83, 3.9, 5.4, 6.4], "r²SCAN+rVV10": [-1.88, 0.9, 3.1, 4.7, 5.8], "optB88-vdW": [-1.71, 0.82, 4.0, 5.4, 6.4], "RPBE": [-1.4, 1.03, 1.8, 3.6, 4.9], "bonds_at_the_saddle": "C–O 1.88 Å", "log10_prefactor": 12.7}, {"step": "CO* → CO(g)", "values": "as above"}]}, "the_precursor_alone": {"about": "One dose and purge of the precursor on the clean face at 400 °C, in rev-vdW-DF2's simulation.", "gases_given_off_less_taken_up_per_nm2": {"CO(g)": 8.3, "H2(g)": 7.2, "MoHCp(CO)3(g)": -3.1, "CpH(g)": 0.72, "C2H2(g)": 0.03}, "left_on_each_nm2": {"C2*": 6.2, "O*": 1.1, "C*": 0.82}, "one_of_its_routes": "MoHCp(CO)3(g) → Mo(s) + CpH(g) + 3 CO(g)", "steps": [{"step": "MoHCp(CO)3(g) → MoHCp(CO)3*", "values": "as above"}, {"step": "MoHCp(CO)3* → MoCp(CO)3* + H*, with no saddle by assumption", "values": "as above"}, {"step": "MoCp(CO)3* → MoCp(CO)2* + CO*", "values": "as above"}, {"step": "MoCp(CO)2* + H* → MoHCp(CO)2*", "values": "as above"}, {"step": "MoHCp(CO)2* → MoHCp(CO)* + CO*", "values": "as above"}, {"step": "MoHCp(CO)* → MoH(Cp)* + CO*", "values": "as above"}, {"step": "MoH(Cp)* → Mo(Cp)* + H*", "values": "as above"}, {"step": "Mo(Cp)* → Mo* + (Cp)*", "values": "as above"}, {"step": "(Cp)* + H* → CpH*", "rev-vdW-DF2": [0.68, 0.93, 3.5, 5.2, 6.4], "r²SCAN+rVV10": [0.73, 0.98, 2.9, 4.7, 6.0], "optB88-vdW": [0.66, 0.98, 3.0, 4.7, 6.0], "RPBE": [0.63, 0.95, 3.3, 5.0, 6.2], "bonds_at_the_saddle": "C–H 1.48 Å", "log10_prefactor": 13.3}, {"step": "CpH* → CpH(g)", "rev-vdW-DF2": [2.52, 2.52, -8.9, -4.2, -0.9], "r²SCAN+rVV10": [2.81, 2.81, -12.0, -6.7, -3.1], "optB88-vdW": [2.36, 2.36, -7.2, -2.8, 0.3], "RPBE": [1.12, 1.12, 6.1, 8.1, 9.6], "log10_prefactor": 18.0}, {"step": "CO* → CO(g)", "times": "3", "values": "as above"}, {"step": "Mo* → Mo(s)", "values": "as above"}]}, "by_thermodynamics": {"about": "Each reactant's most favourable overall reaction by itself or with the film, whatever its rate, among the calculated solids and this network's gases, by rev-vdW-DF2's free energy at 300 °C.", "MoHCp(CO)3": {"reaction": "33/2 Mo(s) + MoHCp(CO)3(g) → 8 Mo2C(s) + 3/2 MoO2(s) + 3 H2(g)", "electronic energy, and free energy at 200, 300 and 400 °C with each gas at 1 bar, in eV": {"rev-vdW-DF2": [-9.75, -10.88, -10.96, -11.05], "r²SCAN+rVV10": [-9.44, -10.58, -10.65, -10.75], "optB88-vdW": [-9.63, -10.77, -10.84, -10.93], "RPBE": [-5.79, -6.93, -7.0, -7.09]}, "agreement": "The functionals agree on the sign at 300 °C, where they differ by up to 3.96 eV, or 40% of its mean size."}, "HCHO": {"reaction": "5/2 Mo(s) + HCHO(g) → Mo2C(s) + 1/2 MoO2(s) + H2(g)", "electronic energy, and free energy at 200, 300 and 400 °C with each gas at 1 bar, in eV": {"rev-vdW-DF2": [-2.58, -2.44, -2.37, -2.32], "r²SCAN+rVV10": [-2.65, -2.51, -2.45, -2.39], "optB88-vdW": [-2.64, -2.5, -2.44, -2.39], "RPBE": [-1.71, -1.57, -1.51, -1.46]}, "agreement": "The functionals agree on the sign at 300 °C, where they differ by up to 0.94 eV, or 43% of its mean size."}}, "decomposition_in_the_gas": {"method": "Single points in Gaussian bases in our DFT code, on PBE0-D3(BJ) structures, for the single steps that a search with the learned potential OrbMol-v2 found likeliest. Saddles have transition-state theory's rates, and bonds that break without one a ceiling, from rejoining at every collision. The rates are for 10 Pa of the vapour in 100 Pa of N2, and are forward ones alone, so less is lost where the products rejoin. Surfaces, chains and routes of several steps aren't counted, and can be far faster. Against 5 measured rates of silanes' and aluminium alkyls' eliminations at high pressure, the rates were off by a mean factor of 18.1 in ωB97M-V, 19.8 in PBE0-D3(BJ) and 86.0 in r²SCAN-D4. As free-energy barriers, in ωB97M-V, 8 differences between them of over 0.2 eV (0.68 on average) were 29% off, and 100% had the right sign. So ωB97M-V missed our pass mark (tenfold, with differences under 50% off and 85% right in sign). No transition metal's rate was checked, nor the slowing at low pressure. These rates aren't in the simulation.", "MoHCp(CO)3": {"fastest_at_400_°C": "MoHCp(CO)3 → MoHCp(CO)2 + CO", "log10 of a ceiling on the calculated channels' forward rate per second at 200, 300 and 400 °C": {"ωB97M-V": [-4.3, -0.5, 2.2], "PBE0-D3(BJ)": [-7.6, -3.2, -0.1], "r²SCAN-D4": [-8.1, -3.6, -0.4], "ωB97M(2)": [-6.0, -1.8, 1.1], "CCSD(T)": [-5.2, -1.2, 1.6]}}, "HCHO": {"fastest_at_400_°C": "HCHO → CO + H2", "log10 of the calculated channels' forward rate per second at 200, 300 and 400 °C": {"ωB97M-V": [-27.2, -20.6, -16.0], "PBE0-D3(BJ)": [-26.6, -20.1, -15.5], "r²SCAN-D4": [-25.1, -18.9, -14.5], "ωB97M(2)": [-28.1, -21.3, -16.5], "CCSD(T)": [-27.1, -20.5, -15.9]}}}}, "simulated_growth": {"about": "Simulated every 25 °C. Growth is the metal's atoms a nm² in the last cycle, and counts from 0.15. It's unlimited, as in chemical vapour deposition, if it's over 30 or if a dose of the precursor by itself still deposits over a quarter as much after 200 to 1,900 s of it, on the shared steps, which lack any traps or routes that this cycle's add. That deposit may then still be changing, by tenfold or more. What one reactant deposits otherwise is named at about that share, and etching is a net loss of the metal. Such rates assume an endless supply of gas. Self-limited growth needn't be saturated, since the cycle may clear the residues that stop a reactant by itself. A window is where growth is self-limited, the metal's share of the deposit is within 9 at.% of the film's, the precursor doesn't go on depositing with its residues, and no foreign solid is named. One is named only if it's favoured at the end of every dose (in unlimited growth, of the precursor's), among the elements and the incomplete set of compounds, nearly all binary, that were calculated. The face also has to hold over one atom a nm² of each of its foreign elements, even if only in whole ligands, so a solid may be favoured within a window too. Of several, the one that gains most for each of its atoms is named, though another may be more stable. Where the cycles swing, and no solid passes that test in all of them, one that passes it in over half of them is named. Wherever growth passed those tests as self-limited, up to five cycles were also run with the precursor's dose 100 times as long, and likewise with that of any co-reactant with Al or Zn. The precursor's part of a deposit is its metal, and that co-reactant's is all the rest. Unless that part was then under 4.5 atoms a nm², or under 7.5 times the usual growth, whole runs followed with the dose 10 and 100 times as long, and one that swings gives its mean. A rise from one length to the next is steep if each usual dose's length adds over 0.15 atoms a nm², and over a quarter of the usual growth. Growth doesn't count as self-limited where that part passes 45 atoms a nm² (80 for the precursor on a metal, with a co-reactant of Si or B, or with one of Al or Zn where the precursor alone deposits under 0.15) with or after a steep rise, even if it then levels off. Where the hundredfold dose gave under 45, but over 13.5 and over 22.5 times the usual growth, a dose 1,000 times as long was run too, which counts only if its own rise is steep. All those runs start from the clean face, which a longer dose can poison sooner, so a rise can be missed. The amounts are given up to 400 °C, and not for the further runs. All four functionals put every checked deposition from a halide, a carbonyl or RuO4 too far uphill, by about half of its enthalpy's mean size, so a lack of growth, or etching, may be false even where they agree.", "doubt": "The precursor's carbon has no sink in the model's main runs, so any that stays shuts the face, and limits the growth by assumption. A lack of deposition by the precursor alone, or a window's upper end, is therefore no sign that it's stable. In the other limit, if its carbon can also become graphite with no barrier, which may be too easy, the precursor alone first goes on depositing at 250 °C in rev-vdW-DF2. Only bare C atoms and chains become graphite, so any other fragments can jam the face, and delay that by over 100 K. In rev-vdW-DF2 the equations couldn't be integrated at some temperatures up to 400 °C, which count as giving no growth. Near or below the simulated amounts of O*, DFT's layers rebuild the face or react, so their saturation is unsure, and a real face may go on reacting.", "rev-vdW-DF2": {"outcomes": {"50 to 375 °C": "no growth of Mo, with solid C favoured", "400 to 500 °C": "the equations couldn't be integrated", "525 to 650 °C": "self-limited growth, with solid C favoured"}, "°C": [100, 150, 200, 250, 300, 350], "Mo in a cycle": [0, 0, 0, 0, 0, 0], "Mo from the precursor alone, with no sink for its carbon": [0, 0, 0.027, 0, 0, 0], "Mo from the precursor alone, if its residues can form solids, and its carbon graphite, with no barrier": [0, 0, 0.021, 0.62, 7.1, 100], "C left in broken ligands by its first dose": [0, 0.014, 0.25, 3.3, 14, 14], "at_375_°C_where_the_cycles_give_no_growth": {"left_on_each_nm2": {"O*": 14, "C2*": 5.2, "CCHCHCC*": 1.1, "C*": 0.68}}}, "r²SCAN+rVV10": {"outcomes": {"50 to 550 °C": "no growth of Mo, with solid C favoured", "575 to 650 °C": "self-limited growth, with solid C favoured"}, "°C": [100, 150, 200, 250, 300, 350, 400], "Mo in a cycle": [0, 0, 0, 0, 0, 0, 0], "Mo from the precursor alone, with no sink for its carbon": [0, 0, 0.0055, 0.027, 0, 0, 0], "Mo from the precursor alone, if its residues can form solids, and its carbon graphite, with no barrier": [0, 0, 0.0053, 0.14, 2.5, 32, 400], "C left in broken ligands by its first dose": [0, 0, 0.047, 0.86, 11, 14, 13], "at_400_°C_where_the_cycles_give_no_growth": {"left_on_each_nm2": {"O*": 14, "C2*": 4.8, "CCHCHCC*": 1.4, "C*": 0.34}}}, "optB88-vdW": {"outcomes": {"50 to 400 °C": "no growth of Mo, with solid C favoured", "425 to 475 °C": "the equations couldn't be integrated", "500 to 650 °C": "self-limited growth, with solid C favoured"}, "°C": [100, 150, 200, 250, 300, 350, 400], "Mo in a cycle": [0, 0, 0, 0, 0, 0, 0], "Mo from the precursor alone, with no sink for its carbon": [0, 0, 0.0061, 0, 0, 0, 0], "Mo from the precursor alone, if its residues can form solids, and its carbon graphite, with no barrier": [0, 0, 0.14, 3.4, 30, 79, 420], "where_the_layer_swings_from_cycle_to_cycle_so_that_the_last_ones'_mean_is_given": "400 °C", "C left in broken ligands by its first dose": [0, 0.023, 0.58, 13, 14, 14, 13], "at_400_°C_where_the_cycles_give_no_growth": {"left_on_each_nm2": {"O*": 14, "C2*": 5.7, "C*": 1.0, "CCHCHCC*": 0.61}}}, "RPBE": {"outcomes": {"50 to 225 °C": "no growth of Mo, with solid C favoured", "250 °C": "no growth of Mo, with solid C favoured; the precursor by itself deposits more if its residues can form Mo2C", "275 to 300 °C": "no growth of Mo, with solid C favoured; the precursor by itself deposits more if its residues can form MoC", "325 to 650 °C": "no growth of Mo, with solid C favoured"}, "°C": [100, 150, 200, 250, 300, 350, 400], "Mo in a cycle": [0, 0, 0, 0, 0, 0, 0], "Mo from the precursor alone, with no sink for its carbon": [0, 0.011, 0.01, 0, 0, 0, 0], "the same if its residues can form solids": [0, 0.018, 0.018, 0.36, 1.2, 0, 0.0056], "Mo from the precursor alone, if its residues can form solids, and its carbon graphite, with no barrier": [0, 0.35, 10, 170, 1000, 7200, 26000], "C left in broken ligands by its first dose": [0, 0.94, 12, 14, 14, 14, 14], "at_400_°C_where_the_cycles_give_no_growth": {"left_on_each_nm2": {"C2*": 6.8, "O*": 1.3, "C*": 0.71}}}, "rev-vdW-DF2, if every adsorbate crowds every other": {"50 to 150 °C": "no growth of Mo, with solid C favoured", "175 °C": "no growth of Mo, with solid MoO2 favoured", "200 to 250 °C": "no growth of Mo, with solid C favoured", "275 to 500 °C": "no growth of Mo, with solid MoO2 favoured", "525 to 650 °C": "self-limited growth"}}, "one_simulated_cycle": {"about": "Cycle 3 of rev-vdW-DF2's simulation at 525 °C, on each nm². Only the largest amounts are given.", "doses": [{"dose": "MoHCp(CO)3", "gases_given_off_less_taken_up": {"CO(g)": 5.0, "H2(g)": 2.7, "MoHCp(CO)3(g)": -0.97, "CpH(g)": 0.068, "C2H2(g)": 0.019}, "left_after_its_purge": {"O*": 8.0, "C2*": 5.2, "C*": 2.1}}, {"dose": "HCHO", "gases_given_off_less_taken_up": {"HCHO(g)": -3000000, "H2(g)": 3000000, "CO(g)": 3000000, "CO2(g)": 7.5, "C2H2(g)": 6.0, "H2O(g)": 0.014, "CH3CCH(g)": 0.0084}, "left_after_its_purge": {"O*": 10, "C2*": 4.2, "C*": 1.8}}]}, "simulated_window_up_to_400_°C": {"rev-vdW-DF2": "none", "r²SCAN+rVV10": "none", "optB88-vdW": "none", "RPBE": "none", "agreement": "No functional has one.", "rev-vdW-DF2, if every adsorbate crowds every other": "none"}}